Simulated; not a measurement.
{"material": "amorphous SiO₂/largely crystalline HfO₂ with an oxide layer of 75% Gd and 25% Lu", "family": "dipole layers between amorphous silica and largely crystalline hafnia", "design": {"dopant": "Gd", "codopant": "Lu", "share": 25}, "added_cations_1e14_per_cm2": {"Gd": 5.44, "Lu": 1.81}, "method": "Learned potentials made this structure. NEP89 quenched the two films, and PET-MAD relaxed them, and then, with every mass set to 25 u, melted the middle of the stack at 5000 K, held it at 3200 K for 4.5 ps, cooled it to 1400 K in 9 ps and then to 100 K, and relaxed it. r²SCAN in VASP at 420 eV (PAW, Γ point, dipole correction) then relaxed it for up to 12 steps, towards 0.12 eV/Å. Atoms tagged 0 stayed where the potentials put them, and those tagged 2 moved as one body. A threshold shift is the vacuum step of a blank, which is the same stack with a layer of HfO₂, less this stack's. The learned potential is poor for open 4f shells, so it melted Y in place of Gd, and only the DFT relaxation tells the two apart. There Gd is trivalent, with its 4f electrons held in the core, so their levels are left out of the gap. Our DFT code has no PAW file of Eu, Gd or Yb with 4f in the core, so VASP calculated these cells. The undoped ones are our DFT code's.", "check_against_measurements": "This method missed its check: for six elements, differences between mean shifts were 0.32 V off, where 0.25 was allowed and predicting no change gives 0.44. That supports a large change's direction, and not its size. The other quantities are unchecked. Measured with Gd alone, in other stacks: about −0.35 V from a cap of unknown dose, though +0.11 V without the gate's silicon overlayer (Caraveo-Frescas et al., Applied Physics Letters, 2012). No measured shift was compared for Lu.", "limits": "There is no silicon channel, gate metal or fixed charge, and the layer was put at the interface by hand. The potentials have no explicit long-range electrostatics. PET-MAD's energies favour large dipoles more than r²SCAN's do, so it probably exaggerates differences between layers. The slab's free faces can set its gap. The melt's height is fixed by an assumed volume for each oxide, which the added thickness mostly repeats.", "note": "This is one small glass. Its step scatters from glass to glass by 0.6 to 1.2 V, depending on the layer, so only the mean of many is a prediction. A state's shares are of its weight inside VASP's PAW spheres, and another division would give other shares.", "zero_of_the_shifts": "The blank only adds HfO₂ to HfO₂, which should shift nothing, yet its vacuum step lies 0.26 ± 0.05 V from that of the stack with no layer, for an unknown cause. So the zero of these shifts is unsure by about that much, and those from the blank were mostly more negative than the measured ones.", "threshold_shift_of_all_cells_V": {"mean": -0.464, "standard_error": 0.085, "cells": 128, "mean_from_the_stack_with_no_layer": -0.2}, "r2SCAN": {"vacuum_step_hafnia_less_silica_eV": -2.202, "slab_gap_eV": 3.876, "highest_filled_state_shares": {"Si": 0.0, "O": 0.93, "Hf": 0.03, "Gd": 0.03, "Lu": 0.02}, "lowest_empty_state_shares": {"Si": 0.0, "O": 0.14, "Hf": 0.86, "Gd": 0.0, "Lu": 0.0}, "threshold_shift_V": 0.29, "largest_force_left_eV_per_angstrom": 0.197, "dopants": {"Gd": {"effective_coordination_number": 5.41, "oxygen_bond_angstrom": 2.301, "share_of_its_oxygens_on_Si": 0.55, "share_of_its_oxygens_on_Hf": 0.48}, "Lu": {"effective_coordination_number": 4.9, "oxygen_bond_angstrom": 2.194, "share_of_its_oxygens_on_Si": 0.91, "share_of_its_oxygens_on_Hf": 0.0}}, "Si_O_Si_bridges": 39, "oxygens_on_one_Si": 18, "O_O_bonds": 0}, "structure_from_the_learned_potentials": {"cell_angstrom": [10.5, 10.5, 29.0], "elements": "Si Si O O O O Si Si O Si Si Si O O Si O O O O O Si Si Si O Si Si O O Si Si O Si O O O O O Si Si O O O O O O O O O O O Si O Si O O O Si O O O Si O O O O O O O O Si Si O O O O O O O O Hf Hf O Hf Hf O O Hf O O Hf Hf O O O Hf O O O O O O O Hf O O Hf Hf Hf Hf O O Hf Hf O O O Hf Hf O O O O O O Hf O O Hf Hf O O O O Hf O O Hf O O O Hf O Hf O Gd O Lu O O Lu O O Gd O O O Gd O Gd Gd O Gd O O", "tags": "01010001011101111101010101100000111011110001101110110101101000011001101012222211222222211221121212121111111222211221222111212212121221111122111111111111111111111111", "positions_angstrom": [[0.085, 1.847, 6.169], [1.147, 8.281, 9.247], [5.733, 1.923, 8.831], [9.284, 3.178, 12.198], [9.48, 2.924, 5.538], [9.494, 8.159, 6.109], [8.336, 3.964, 6.164], [1.539, 0.108, 11.399], [6.788, 7.422, 5.879], [2.966, 2.776, 11.218], [6.868, 1.735, 10.021], [0.131, 2.627, 15.241], [6.843, 3.628, 5.59], [2.657, 7.047, 11.314], [4.216, 7.339, 11.187], [3.957, 3.466, 12.29], [5.006, 5.93, 11.639], [1.502, 3.412, 11.536], [8.656, 5.58, 6.06], [8.765, 10.15, 12.61], [0.212, 9.227, 6.46], [0.027, 2.801, 11.236], [4.4, 2.756, 8.436], [0.276, 1.162, 11.166], [8.275, 7.118, 6.541], [8.812, 7.353, 9.646], [1.641, 9.466, 10.254], [4.267, 8.167, 5.097], [3.259, 9.254, 5.848], [3.869, 7.798, 8.216], [1.657, 8.867, 5.736], [5.261, 3.991, 5.851], [6.888, 0.351, 10.958], [8.208, 6.214, 10.574], [4.706, 5.99, 16.458], [4.216, 2.88, 5.226], [4.433, 8.394, 12.509], [5.844, 8.792, 13.333], [9.961, 5.535, 14.384], [3.554, 3.175, 9.746], [1.594, 2.156, 5.62], [10.28, 0.24, 5.973], [2.362, 7.375, 8.644], [4.662, 7.844, 9.684], [1.419, 9.718, 12.766], [8.092, 7.309, 8.161], [8.312, 1.633, 9.28], [2.837, 1.144, 11.362], [6.834, 2.847, 11.208], [3.715, 9.208, 7.418], [4.458, 4.918, 12.859], [8.516, 8.881, 10.173], [5.203, 6.975, 5.776], [8.449, 5.11, 14.064], [8.313, 3.641, 7.745], [5.834, 4.6, 13.645], [7.804, 9.545, 11.43], [0.012, 2.103, 7.77], [10.452, 7.278, 9.685], [4.516, 6.73, 7.216], [3.172, 1.799, 5.897], [5.078, 5.465, 5.151], [3.427, 1.845, 7.508], [3.281, 5.551, 13.79], [10.08, 3.493, 9.825], [3.462, 0.288, 5.34], [4.916, 3.97, 7.463], [6.178, 10.289, 13.85], [6.897, 8.408, 12.139], [9.313, 2.744, 8.638], [0.868, 7.268, 16.357], [0.502, 9.185, 8.078], [0.372, 2.5, 19.959], [4.262, 4.284, 22.09], [1.785, 2.529, 23.848], [4.594, 6.034, 23.901], [9.844, 2.527, 23.902], [1.786, 6.031, 23.848], [7.18, 2.158, 14.85], [1.31, 4.355, 19.77], [3.152, 9.531, 22.375], [7.034, 9.532, 23.846], [5.739, 7.78, 23.476], [0.488, 4.276, 23.477], [4.262, 0.782, 22.091], [1.734, 7.782, 21.889], [0.487, 7.778, 23.476], [7.422, 6.001, 16.544], [10.064, 6.338, 15.867], [0.49, 0.777, 23.477], [8.402, 9.53, 22.374], [7.784, 3.908, 18.095], [2.787, 7.985, 18.266], [9.514, 0.778, 22.09], [4.027, 2.745, 18.398], [6.984, 7.777, 21.889], [5.644, 9.706, 19.823], [1.785, 9.529, 23.848], [5.278, 7.406, 18.64], [7.036, 6.033, 23.849], [3.189, 0.788, 18.3], [2.879, 9.565, 20.277], [6.752, 4.105, 19.748], [5.686, 2.213, 19.421], [1.24, 8.372, 15.252], [1.394, 7.811, 19.8], [3.67, 6.073, 18.199], [3.151, 6.033, 22.375], [5.737, 0.78, 23.477], [4.594, 9.53, 23.901], [7.032, 2.529, 23.846], [4.116, 9.48, 18.523], [9.425, 9.643, 18.12], [9.845, 6.028, 23.899], [1.734, 4.28, 21.891], [2.824, 6.047, 20.162], [8.401, 2.527, 22.376], [8.402, 6.028, 22.374], [4.592, 2.534, 23.903], [0.338, 9.514, 19.783], [2.883, 2.572, 20.211], [0.178, 7.882, 17.742], [9.512, 4.276, 22.091], [8.151, 2.486, 20.248], [3.152, 2.532, 22.374], [6.984, 0.78, 21.89], [0.142, 0.804, 18.108], [5.737, 4.282, 23.478], [9.463, 2.538, 18.353], [6.982, 4.282, 21.892], [7.886, 8.087, 18.091], [1.734, 0.782, 21.89], [9.513, 7.779, 22.087], [6.858, 7.94, 19.791], [2.038, 6.179, 16.63], [5.003, 4.633, 19.01], [6.974, 0.753, 19.84], [2.613, 4.22, 18.119], [4.263, 7.782, 22.088], [9.844, 9.528, 23.901], [1.542, 0.804, 19.716], [7.684, 6.014, 20.032], [6.096, 7.412, 16.544], [8.207, 9.535, 20.204], [10.285, 9.888, 14.267], [4.612, 3.147, 16.514], [7.931, 1.653, 12.959], [1.643, 2.371, 15.733], [0.194, 6.518, 13.351], [2.06, 7.442, 13.243], [9.483, 2.712, 16.368], [10.066, 1.52, 14.179], [6.962, 0.29, 15.898], [5.426, 9.495, 16.944], [0.244, 6.177, 19.895], [10.435, 4.288, 18.27], [9.069, 5.964, 18.013], [6.004, 7.829, 14.619], [7.572, 4.866, 12.029], [6.628, 4.128, 15.666], [0.392, 4.187, 14.636], [2.723, 4.234, 15.637], [7.968, 0.745, 18.094], [8.958, 9.754, 16.095]]}, "structure_after_r2SCAN": {"cell_angstrom": [10.5, 10.5, 29.0], "elements": "Si Si O O O O Si Si O Si Si Si O O Si O O O O O Si Si Si O Si Si O O Si Si O Si O O O O O Si Si O O O O O O O O O O O Si O Si O O O Si O O O Si O O O O O O O O Si Si O O O O O O O O Hf Hf O Hf Hf O O Hf O O Hf Hf O O O Hf O O O O O O O Hf O O Hf Hf Hf Hf O O Hf Hf O O O Hf Hf O O O O O O Hf O O Hf Hf O O O O Hf O O Hf O O O Hf O Hf O Gd O Lu O O Lu O O Gd O O O Gd O Gd Gd O Gd O O", "tags": "01010001011101111101010101100000111011110001101110110101101000011001101012222211222222211221121212121111111222211221222111212212121221111122111111111111111111111111", "positions_angstrom": [[0.085, 1.847, 6.169], [1.154, 8.29, 9.248], [5.733, 1.923, 8.831], [9.237, 3.238, 12.181], [9.48, 2.924, 5.538], [9.494, 8.159, 6.109], [8.336, 3.964, 6.164], [1.518, 0.156, 11.366], [6.788, 7.422, 5.879], [2.934, 2.82, 11.212], [6.86, 1.715, 9.994], [-0.024, 2.732, 15.178], [6.843, 3.628, 5.59], [2.585, 7.134, 11.262], [4.15, 7.383, 11.144], [3.874, 3.528, 12.324], [4.909, 5.962, 11.587], [1.47, 3.46, 11.528], [8.656, 5.58, 6.06], [8.701, 10.211, 12.554], [0.212, 9.227, 6.46], [-0.008, 2.851, 11.24], [4.4, 2.756, 8.436], [0.244, 1.207, 11.191], [8.275, 7.118, 6.541], [8.827, 7.356, 9.628], [1.632, 9.518, 10.223], [4.267, 8.167, 5.097], [3.259, 9.254, 5.848], [3.869, 7.798, 8.216], [1.657, 8.867, 5.736], [5.261, 3.991, 5.851], [6.834, 0.31, 10.867], [8.206, 6.218, 10.544], [4.506, 6.097, 16.385], [4.216, 2.88, 5.226], [4.393, 8.439, 12.446], [5.784, 8.878, 13.236], [9.852, 5.627, 14.3], [3.572, 3.199, 9.757], [1.594, 2.156, 5.62], [10.28, 0.24, 5.973], [2.362, 7.375, 8.644], [4.658, 7.882, 9.672], [1.398, 9.759, 12.731], [8.092, 7.309, 8.161], [8.323, 1.631, 9.291], [2.81, 1.191, 11.358], [6.814, 2.822, 11.188], [3.715, 9.208, 7.418], [4.351, 5.006, 12.833], [8.532, 8.878, 10.166], [5.203, 6.975, 5.776], [8.346, 5.162, 14.018], [8.313, 3.641, 7.745], [5.707, 4.721, 13.653], [7.769, 9.55, 11.38], [0.012, 2.103, 7.77], [10.462, 7.282, 9.687], [4.516, 6.73, 7.216], [3.172, 1.799, 5.897], [5.078, 5.465, 5.151], [3.427, 1.845, 7.508], [3.16, 5.692, 13.709], [10.072, 3.51, 9.813], [3.462, 0.288, 5.34], [4.916, 3.97, 7.463], [6.084, 10.414, 13.633], [6.887, 8.402, 12.121], [9.313, 2.744, 8.638], [0.726, 7.358, 16.286], [0.502, 9.185, 8.078], [0.16, 2.581, 19.845], [4.006, 4.394, 21.955], [1.53, 2.638, 23.713], [4.338, 6.144, 23.767], [9.588, 2.636, 23.768], [1.53, 6.141, 23.714], [7.039, 2.177, 14.73], [1.115, 4.433, 19.648], [2.896, 9.64, 22.24], [6.778, 9.642, 23.712], [5.484, 7.89, 23.342], [0.232, 4.386, 23.343], [4.006, 0.892, 21.956], [1.478, 7.891, 21.754], [0.231, 7.887, 23.342], [7.246, 6.107, 16.441], [9.916, 6.465, 15.761], [0.234, 0.887, 23.343], [8.146, 9.639, 22.24], [7.585, 3.991, 17.991], [2.597, 8.082, 18.159], [9.258, 0.888, 21.955], [3.832, 2.83, 18.311], [6.729, 7.887, 21.755], [5.436, 9.819, 19.693], [1.53, 9.639, 23.713], [5.067, 7.5, 18.562], [6.78, 6.142, 23.714], [2.977, 0.889, 18.217], [2.646, 9.661, 20.162], [6.543, 4.204, 19.629], [5.486, 2.318, 19.325], [1.171, 8.438, 15.186], [1.19, 7.917, 19.67], [3.475, 6.164, 18.111], [2.895, 6.143, 22.24], [5.481, 0.89, 23.342], [4.338, 9.64, 23.767], [6.776, 2.639, 23.712], [3.901, 9.581, 18.412], [9.227, 9.746, 18.006], [9.589, 6.137, 23.765], [1.478, 4.39, 21.757], [2.61, 6.155, 20.052], [8.145, 2.637, 22.241], [8.146, 6.138, 22.24], [4.336, 2.643, 23.768], [0.124, 9.613, 19.666], [2.653, 2.684, 20.106], [0.005, 7.998, 17.648], [9.256, 4.386, 21.956], [7.934, 2.586, 20.131], [2.896, 2.642, 22.24], [6.728, 0.889, 21.756], [-0.064, 0.902, 17.994], [5.481, 4.391, 23.344], [9.258, 2.626, 18.249], [6.726, 4.391, 21.757], [7.649, 8.229, 17.971], [1.478, 0.892, 21.755], [9.257, 7.889, 21.953], [6.642, 8.058, 19.673], [1.844, 6.235, 16.602], [4.803, 4.731, 18.915], [6.765, 0.856, 19.715], [2.437, 4.298, 18.023], [4.007, 7.892, 21.954], [9.588, 9.637, 23.767], [1.32, 0.896, 19.59], [7.463, 6.122, 19.913], [5.91, 7.484, 16.498], [7.98, 9.647, 20.101], [10.208, 9.959, 14.193], [4.468, 3.186, 16.462], [7.871, 1.701, 12.892], [1.475, 2.44, 15.686], [0.102, 6.598, 13.269], [1.941, 7.542, 13.153], [9.292, 2.86, 16.274], [9.921, 1.604, 14.138], [6.775, 0.281, 15.74], [5.182, 9.581, 16.862], [0.061, 6.277, 19.772], [10.24, 4.362, 18.187], [8.892, 6.073, 17.905], [5.947, 8.059, 14.623], [7.476, 4.912, 11.981], [6.542, 4.136, 15.623], [0.28, 4.282, 14.575], [2.609, 4.306, 15.536], [7.776, 0.844, 17.986], [8.834, 9.825, 16.013]]}, "run_times": ["melt and quench of 2 cells with the learned potential PET-MAD, 64 runs (164 atoms): 1,991 to 5,593 s each on 4 vCPUs (AMD EPYC, Intel Xeon).", "r²SCAN relaxation in VASP, 128 runs (164 atoms): 2,190 to 6,919 s each on 16 vCPUs (AMD EPYC, Intel Xeon).", "a step, with no result as it stopped with an error, 8 runs: 3,705 to 4,633 s each on 16 vCPUs (AMD EPYC, Intel Xeon)."]}